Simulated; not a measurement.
{"material": "ZrO2 with La on 12.5% of the cation sites and compensating vacancies on 3.12% of the O sites, as a (001) film at +2% biaxial strain", "series": ["ZrO2 with 2n La on cation sites and n anion vacancies, in a cell of 32 formula units, as a (001) film at +2% strain: the number n changes", "Fluorite oxides with 4 La on cation sites and 2 anion vacancies, in a cell of 32 formula units, as a (001) film at +2% strain: the host changes", "ZrO2 with 4 X on cation sites and 2 anion vacancies, in a cell of 32 formula units, as a (001) film at +2% strain: the element X changes", "ZrO2 with 4 La on cation sites and 2 anion vacancies, in a cell of 32 formula units, as a (001) film: the strain changes"], "method": "Plane-wave PAW DFT in our DFT code, with static nuclei, in a neutral periodic cell of 32 formula units, Zr28La4O62. Structures were searched with the learned potential PET-MAD, which also proposed the steps, and relaxed on r²SCAN+rVV10's forces at the k-point (¼, ¼, ¼). Values in r²SCAN, PBEsol and LDA are each relaxed again in that functional, on its own lattice, and HSE06's are single points on the r²SCAN+rVV10 structures. Energies, gaps and charges are taken on four k-points that include Γ, after a search for lower electronic states, which also tries spin in the main method, and in the others if the gap is narrow. A gap is between the last filled and the first empty level there, a defect's included. The smooth cutoff is centred at 570 eV, or 510 eV in HSE06. The film is a bulk cell with no surfaces, whose plane is held at this strain from the same composition's stress-free polar phase (positive is tensile). It can stretch and shear out of that plane. The polar phase's long axis is a, its polar and spacer layers alternate along b, and its polar axis is c. Space groups are those of the pure oxides. Each phase was tested for a plateau by relaxing its atoms further, towards 0.001 eV/Å, and then its cell if they moved, and any fall of over 0.5 meV per formula unit was kept. The cations are in one fixed quasi-random arrangement. Coordinations are Hoppe's effective ones, with their weighted bond lengths. PET-MAD tried each compensating vacancy or guest anion on each site in turn, separately in each stress-free phase. With several such vacancies that reaches only a few of their arrangements, so a phase's lowest one may lie several to tens of meV per formula unit under the one that is given. The search for the tetragonal phase leans against forms in which Hf and Zr lose their eighth bond, and of two searches for a sevenfold phase, one that keeps it whole is preferred to one that half collapses. Each rival phase is clamped to the same plane, in the lowest of the orientations that fit it best. The polar phase has the film's named orientation, and is listed again in its own lowest one, which is the fair match for its rivals. Lattices are in the first one's axes. The orientations that are tried follow the pure phase's shape and symmetry, so with dopants or vacancies an untried one can lie lower. The other methods keep the main one's orientations, which needn't be their lowest, as the functionals differ in how far they favour a denser one. A phase that wasn't found may last in an orientation that fits less well. Two cells' levels are lined up by the mean electrostatic potential at their O atoms. There is no vibrational, surface or interface energy.", "known_errors": ["The checks against measurements give mean differences, for r²SCAN+rVV10 unless another method is named. Our marks were set beforehand. A value's is in brackets, and changes between compositions or stresses have to be within 50% of their size, with 80% going the right way.", "The polar phase's lattice constants, against measured ones of HfO2 with Ce, Y or Zr and of ZrO2: 0.6% off on 16 values (mark 1%). This met our marks.", "The HSE06 gap, against a film of Hf0.5Zr0.5O2: 6% too high on 1 value (mark 10%). This met our marks.", "The tetragonal phase's energy over the monoclinic's at 0 K, against the heats of that change in hot HfO2 and ZrO2: 28% too high on 2 values (mark 30%); the change is 98% off. This missed our marks.", "Whether the dopants with which one lab found a high remanent polarisation (Y, La, Sr, Ba, Nd, Sm and Er) favour polar over monoclinic HfO2, at 6.25%, more than those with a low one (Al, Ga, In, Mg, Co and Ni): 42 of 42 pairs go the right way. This met our marks. The order within either group wasn't tested.", "Which way HfO2's phases move with more Y, Sr, Ba, Mg or Ce, against experiment: 5 of 6 go the right way. This met our marks. The wrong one is Mg's.", "Other dopants weren't checked, nor the effects of vacancies or strain.", "VASP's r²SCAN+rVV10 differs by 6% on 23 energies (of 36 meV per formula unit on average).", "In undoped crystals, on 33 energies (of 47 meV per formula unit on average), the differences from the RPA are 6% for r²SCAN+rVV10, 33% for r²SCAN, 13% for PBEsol, 35% for LDA and 50% for HSE06.", "A doped cell's stress-free phases are searched twice, the second time harder. So a lower form may remain.", "Another quasi-random arrangement of the dopants changed 84 energies between phases by 24% on average, and 28 meV per formula unit at most."], "doubts": ["Some of these results are doubtful; see the notes after them."], "energy_over_the_polar_phase_meV_per_formula_unit": {"monoclinic (P2₁/c)": {"r²SCAN+rVV10": -23.0, "r²SCAN": -37.1, "PBEsol": -35.4, "LDA": -18.0, "HSE06": -50.6, "methods_agree_on_the_sign": "yes"}, "antipolar orthorhombic (Pbca)": {"r²SCAN+rVV10": -14.4, "r²SCAN": -11.8, "PBEsol": -9.5, "LDA": -6.0, "HSE06": -10.3, "methods_agree_on_the_sign": "yes"}, "tetragonal (P4₂/nmc)": {"r²SCAN+rVV10": -31.2, "r²SCAN": -28.8, "PBEsol": -28.9, "LDA": -33.3, "HSE06": -28.2, "methods_agree_on_the_sign": "yes"}, "best-oriented polar": {"r²SCAN+rVV10": -16.0, "r²SCAN": -15.8, "PBEsol": -14.9, "LDA": -14.9, "HSE06": -16.7, "methods_agree_on_the_sign": "yes"}}, "lowest_of_these": {"r²SCAN+rVV10": "tetragonal", "r²SCAN": "monoclinic", "PBEsol": "monoclinic", "LDA": "tetragonal", "HSE06": "monoclinic"}, "changes": {"from": "ZrO2 with La on 12.5% of the cation sites and compensating vacancies on 3.12% of the O sites, as a (001) film at 0% biaxial strain", "the monoclinic (P2₁/c) phase's energy over that of the polar phase in the film's named orientation, in meV per formula unit": {"r²SCAN+rVV10": -34.8, "r²SCAN": -34.2, "PBEsol": -34.9, "HSE06": -36.8, "methods_agree_on_the_sign": "yes among these, but the polar phase isn't kept in LDA", "note": "In the other case a cell that this rests on has partly collapsed towards another phase or variant. Its record lists a further doubt on this."}, "the antipolar orthorhombic (Pbca) phase's energy over that of the polar phase in the film's named orientation, in meV per formula unit": {"r²SCAN+rVV10": -15.3, "r²SCAN": -15.7, "PBEsol": -13.1, "HSE06": -17.1, "methods_agree_on_the_sign": "yes among these, but the polar phase isn't kept in LDA", "note": "In the other case a cell that this rests on has partly collapsed towards another phase or variant. Its record lists a further doubt on this."}, "the tetragonal (P4₂/nmc) phase's energy over that of the polar phase in the film's named orientation, in meV per formula unit": {"r²SCAN+rVV10": -3.5, "r²SCAN": -3.3, "PBEsol": -2.3, "HSE06": -7.1, "methods_agree_on_the_sign": "yes among these, but the polar phase isn't kept in LDA", "note": "In the other case a cell that this rests on has partly collapsed towards another phase or variant. Its record lists a further doubt on this."}, "the best-oriented polar phase's energy over that of the polar phase in the film's named orientation, in meV per formula unit": {"r²SCAN+rVV10": -16.0, "r²SCAN": -15.8, "PBEsol": -14.9, "HSE06": -16.7, "methods_agree_on_the_sign": "yes among these, but the polar phase isn't kept in LDA", "note": "In the other case a cell that this rests on has partly collapsed towards another phase or variant. Its record lists a further doubt on this."}, "the polar phase's gap, in eV": {"r²SCAN+rVV10": 0.06, "r²SCAN": 0.08, "PBEsol": 0.06, "HSE06": 0.05, "methods_agree_on_the_sign": "yes among these, but the polar phase isn't kept in LDA", "note": "In the other case a cell that this rests on has partly collapsed towards another phase or variant. Its record lists a further doubt on this."}, "the polar phase's last filled and first empty levels, in eV": {"HSE06": [-0.06, -0.01]}}, "phases": {"polar orthorhombic (Pca2₁)": {"search": "PET-MAD relaxed 17 starts, of which 17 kept this phase, and r²SCAN+rVV10 refined 2.", "r²SCAN+rVV10": {"a_b_c_A": [5.38, 5.243, 5.133], "angles_deg": [89.6, 90.0, 90.0], "volume_per_cation_site_A3": 36.2, "by_element": {"La": {"coordination": 7.2, "bond_A": 2.443, "bader_charge_e": 2.16}, "Zr": {"coordination": 6.3, "bond_A": 2.151, "bader_charge_e": 2.68}, "O": {"coordination": 3.2, "bond_A": 2.168, "bader_charge_e": -1.35}}, "mean_anion_shifts_from_fluorite_A": {"tetragonal_along_a": 0.293, "polar_along_c": 0.164, "antipolar_along_c": 0.166}, "mean_stress_in_the_plane_GPa": 6.7, "rms_shift_from_the_pure_phase_A": 0.31}, "r²SCAN": {"a_b_c_A": [5.401, 5.253, 5.152], "angles_deg": [89.5, 89.8, 90.0]}, "PBEsol": {"a_b_c_A": [5.362, 5.23, 5.12], "angles_deg": [89.5, 89.9, 90.0]}, "LDA": {"a_b_c_A": [5.308, 5.195, 5.073], "angles_deg": [89.5, 90.0, 90.0]}, "gap_eV": {"r²SCAN+rVV10": 4.1, "r²SCAN": 4.17, "PBEsol": 3.64, "LDA": 3.58, "HSE06": 5.21}, "lowest_sites_found": [{"what": "anion vacancy", "bonded_sites": ["Zr", "Zr", "Zr"], "nearest_dopant_A": 3.5, "nearest_vacancy_A": 4.9}, {"what": "anion vacancy", "bonded_sites": ["Zr", "Zr", "Zr"], "nearest_dopant_A": 3.8, "nearest_vacancy_A": 4.9}]}, "monoclinic (P2₁/c)": {"search": "PET-MAD relaxed 24 starts, of which 24 kept this phase, and r²SCAN+rVV10 refined 4.", "r²SCAN+rVV10": {"a_b_c_A": [5.38, 5.243, 5.22], "angles_deg": [89.9, 98.4, 90.0], "volume_per_cation_site_A3": 36.42, "by_element": {"La": {"coordination": 6.6, "bond_A": 2.398, "bader_charge_e": 2.15}, "Zr": {"coordination": 6.5, "bond_A": 2.138, "bader_charge_e": 2.67}, "O": {"coordination": 3.3, "bond_A": 2.152, "bader_charge_e": -1.34}}, "mean_stress_in_the_plane_GPa": -0.3}, "r²SCAN": {"a_b_c_A": [5.401, 5.253, 5.238], "angles_deg": [89.9, 98.6, 90.0]}, "PBEsol": {"a_b_c_A": [5.362, 5.23, 5.219], "angles_deg": [89.9, 98.8, 90.0]}, "LDA": {"a_b_c_A": [5.308, 5.195, 5.178], "angles_deg": [89.9, 98.7, 90.0]}, "gap_eV": {"r²SCAN+rVV10": 4.03, "r²SCAN": 4.07, "PBEsol": 3.56, "LDA": 3.53, "HSE06": 5.11}, "last_filled_and_first_empty_levels'_shifts_from_the_polar_phase_eV": {"HSE06": [-0.05, -0.15]}, "lowest_sites_found": [{"what": "anion vacancy", "bonded_sites": ["La", "Zr", "Zr"], "nearest_dopant_A": 2.1, "nearest_vacancy_A": 5.6}, {"what": "anion vacancy", "bonded_sites": ["Zr", "Zr", "Zr"], "nearest_dopant_A": 3.6, "nearest_vacancy_A": 5.6}]}, "antipolar orthorhombic (Pbca)": {"search": "PET-MAD relaxed 27 starts, of which 27 kept this phase, and r²SCAN+rVV10 refined 2.", "r²SCAN+rVV10": {"a_b_c_A": [5.38, 5.243, 5.066], "angles_deg": [89.4, 89.8, 90.0], "volume_per_cation_site_A3": 35.72, "by_element": {"La": {"coordination": 7.1, "bond_A": 2.44, "bader_charge_e": 2.16}, "Zr": {"coordination": 6.4, "bond_A": 2.147, "bader_charge_e": 2.67}, "O": {"coordination": 3.2, "bond_A": 2.159, "bader_charge_e": -1.35}}, "mean_stress_in_the_plane_GPa": 3.8}, "r²SCAN": {"a_b_c_A": [5.401, 5.253, 5.08], "angles_deg": [89.3, 89.8, 90.0]}, "PBEsol": {"a_b_c_A": [5.362, 5.23, 5.057], "angles_deg": [89.3, 89.8, 90.0]}, "LDA": {"a_b_c_A": [5.308, 5.195, 5.021], "angles_deg": [89.4, 89.7, 90.0]}, "gap_eV": {"r²SCAN+rVV10": 4.15, "r²SCAN": 4.17, "PBEsol": 3.67, "LDA": 3.65, "HSE06": 5.26}, "last_filled_and_first_empty_levels'_shifts_from_the_polar_phase_eV": {"HSE06": [-0.07, -0.03]}, "lowest_sites_found": [{"what": "anion vacancy", "bonded_sites": ["Zr", "Zr", "Zr"], "nearest_dopant_A": 4.3, "nearest_vacancy_A": 2.9}, {"what": "anion vacancy", "bonded_sites": ["Zr", "Zr", "Zr", "Zr"], "nearest_dopant_A": 4.6, "nearest_vacancy_A": 2.9}]}, "tetragonal (P4₂/nmc)": {"search": "PET-MAD relaxed 17 starts, of which 17 kept this phase, and r²SCAN+rVV10 refined 1.", "r²SCAN+rVV10": {"a_b_c_A": [5.38, 5.243, 5.104], "angles_deg": [89.1, 89.3, 90.0], "volume_per_cation_site_A3": 35.99, "by_element": {"La": {"coordination": 7.4, "bond_A": 2.459, "bader_charge_e": 2.15}, "Zr": {"coordination": 6.3, "bond_A": 2.151, "bader_charge_e": 2.68}, "O": {"coordination": 3.2, "bond_A": 2.167, "bader_charge_e": -1.35}}, "mean_stress_in_the_plane_GPa": 6.3, "rms_shift_from_the_pure_phase_A": 0.34, "share_of_Hf_and_Zr_with_eight_bonds_of_those_that_vacancies_allow": 0.29}, "r²SCAN": {"a_b_c_A": [5.401, 5.253, 5.12], "angles_deg": [89.3, 89.0, 90.0]}, "PBEsol": {"a_b_c_A": [5.362, 5.23, 5.091], "angles_deg": [89.1, 89.1, 90.0]}, "LDA": {"a_b_c_A": [5.308, 5.195, 5.048], "angles_deg": [89.1, 89.3, 90.0]}, "gap_eV": {"r²SCAN+rVV10": 4.21, "r²SCAN": 4.24, "PBEsol": 3.74, "LDA": 3.7, "HSE06": 5.33}, "last_filled_and_first_empty_levels'_shifts_from_the_polar_phase_eV": {"HSE06": [-0.05, 0.06]}, "lowest_sites_found": [{"what": "anion vacancy", "bonded_sites": ["Zr", "Zr", "Zr", "Zr"], "nearest_dopant_A": 4.2, "nearest_vacancy_A": 6.1}, {"what": "anion vacancy", "bonded_sites": ["Zr", "Zr", "Zr", "Zr"], "nearest_dopant_A": 4.2, "nearest_vacancy_A": 6.1}]}, "best-oriented polar": {"search": "PET-MAD relaxed 18 starts, of which 18 kept this phase, and r²SCAN+rVV10 refined 2.", "r²SCAN+rVV10": {"a_b_c_A": [5.38, 5.243, 5.091], "angles_deg": [89.5, 89.8, 90.0], "volume_per_cation_site_A3": 35.9, "by_element": {"La": {"coordination": 7.3, "bond_A": 2.447, "bader_charge_e": 2.16}, "Zr": {"coordination": 6.3, "bond_A": 2.146, "bader_charge_e": 2.68}, "O": {"coordination": 3.2, "bond_A": 2.162, "bader_charge_e": -1.35}}, "mean_stress_in_the_plane_GPa": 4.2}, "r²SCAN": {"a_b_c_A": [5.401, 5.253, 5.106], "angles_deg": [89.5, 89.8, 90.0]}, "PBEsol": {"a_b_c_A": [5.362, 5.23, 5.078], "angles_deg": [89.5, 89.9, 90.0]}, "LDA": {"a_b_c_A": [5.308, 5.195, 5.039], "angles_deg": [89.5, 89.9, 90.0]}, "gap_eV": {"r²SCAN+rVV10": 4.14, "r²SCAN": 4.2, "PBEsol": 3.67, "LDA": 3.62, "HSE06": 5.26}, "last_filled_and_first_empty_levels'_shifts_from_the_polar_phase_eV": {"HSE06": [-0.02, 0.03]}}, "non-polar orthorhombic (Pbcn)": {"not_found": "It wasn't found without stress, so it wasn't tried as a film."}}, "r²SCAN+rVV10_structure_of_the_polar_phase": {"cell_A": [[10.76, 0.0, 0.0], [0.0, 10.486, 0.0], [-0.002, 0.073, 10.266]], "fractional_positions": {"La": "0.9945 0.9934 0.0006; 0.2483 0.5059 0.2636; 0.4990 0.5011 0.5046; 0.4985 0.7575 0.7476", "Zr": "0.0186 0.0076 0.4929; 0.9898 0.2425 0.2495; 0.9843 0.2437 0.7583; 0.0147 0.5047 0.0077; 0.0098 0.5005 0.5139; 0.9863 0.7379 0.2566; 0.0015 0.7335 0.7559; 0.2358 0.0041 0.2452; 0.2349 0.9989 0.7533; 0.2594 0.2389 0.9938; 0.2682 0.2344 0.4996; 0.2380 0.5026 0.7532; 0.2643 0.7377 0.0025; 0.2391 0.7519 0.5196; 0.5033 0.0072 0.9900; 0.5374 0.0316 0.5007; 0.4793 0.2376 0.2338; 0.4884 0.2490 0.7507; 0.5142 0.5018 0.9977; 0.4994 0.7505 0.2374; 0.7323 0.0109 0.2370; 0.7397 0.0138 0.7614; 0.7640 0.2568 0.0116; 0.7748 0.2480 0.4925; 0.7368 0.5092 0.2488; 0.7429 0.5070 0.7498; 0.7567 0.7383 0.9888; 0.7459 0.7414 0.4813", "O": "0.1389 0.1396 0.1249; 0.1184 0.1447 0.3734; 0.1508 0.1199 0.6181; 0.1125 0.1389 0.8636; 0.0693 0.3993 0.1705; 0.1753 0.4028 0.4542; 0.0703 0.4017 0.6855; 0.1801 0.4007 0.9263; 0.1317 0.6511 0.1257; 0.0971 0.6432 0.3914; 0.1313 0.6287 0.6345; 0.1121 0.6272 0.8797; 0.0741 0.8967 0.1894; 0.1778 0.9074 0.4141; 0.0790 0.8773 0.6411; 0.1545 0.8698 0.8874; 0.3849 0.1043 0.1154; 0.3766 0.0837 0.3701; 0.4089 0.1283 0.6135; 0.3536 0.1146 0.8626; 0.3311 0.3342 0.1514; 0.4091 0.3305 0.3935; 0.3291 0.3505 0.6636; 0.4317 0.3439 0.9170; 0.4047 0.6208 0.1250; 0.3693 0.6937 0.3844; 0.3594 0.6184 0.6337; 0.3591 0.6040 0.8885; 0.3267 0.8509 0.1660; 0.3397 0.8824 0.6311; 0.3943 0.8684 0.9129; 0.6333 0.1405 0.1159; 0.6228 0.1436 0.3673; 0.6496 0.1472 0.6194; 0.6025 0.1250 0.8618; 0.5731 0.4031 0.1675; 0.6877 0.3962 0.4112; 0.5842 0.4025 0.6892; 0.6820 0.4033 0.9231; 0.6434 0.6438 0.1225; 0.6171 0.6437 0.3645; 0.6545 0.6339 0.6205; 0.6218 0.6270 0.8796; 0.5753 0.9049 0.1443; 0.6369 0.8887 0.3787; 0.6463 0.8990 0.6233; 0.6503 0.8890 0.8975; 0.8755 0.1248 0.1366; 0.8647 0.1059 0.3788; 0.8994 0.0996 0.6345; 0.8457 0.1335 0.8770; 0.8271 0.3572 0.1701; 0.9370 0.3426 0.4192; 0.8322 0.3569 0.6580; 0.9295 0.3511 0.9217; 0.8880 0.6172 0.1274; 0.8550 0.6084 0.3770; 0.8898 0.6336 0.6277; 0.8683 0.6127 0.8805; 0.8261 0.8634 0.1348; 0.9041 0.8522 0.4200; 0.8762 0.8653 0.8336"}}, "notes_on_the_results": {"doubts": ["The cell that is listed as the polar phase is strongly distorted, and lies 42% of the way to the tetragonal phase. The other energies count from it.", "The cell that is listed as tetragonal is so only on average. It has distorted with the cell's own period, and only 29% of the Hf and Zr that could have eight bonds keep them. An undistorted tetragonal phase would lie higher.", "The cell that is listed as the best-oriented polar phase is strongly distorted, and lies 37% of the way to the tetragonal phase."]}, "run_times": ["one phase's search with PET-MAD, and its r²SCAN+rVV10 relaxations in our DFT code, 5 runs (94 atoms): 1,228 to 3,048 s each on 4 vCPUs (AMD EPYC).", "one phase's search with PET-MAD, and its r²SCAN+rVV10 relaxations in our DFT code, 5 runs (94 atoms): 2,036 to 3,529 s each on 8 vCPUs (AMD EPYC).", "tighter r²SCAN+rVV10 relaxations of the phases in our DFT code, 6 runs (94 atoms): 54 to 83 s each on 8 vCPUs (AMD EPYC, AMD EPYC 9755).", "one phase's r²SCAN+rVV10 relaxations in our DFT code as a clamped film, with starts and steps from PET-MAD, 5 runs (94 atoms): 174 to 408 s each on 8 vCPUs (AMD EPYC, AMD EPYC 9755).", "r²SCAN+rVV10 single points in our DFT code, with a search for lower electronic states and Bader charges (94 atoms): 954 s on 8 vCPUs (AMD EPYC 9755).", "the phases, bands and saddle relaxed again in r²SCAN, in our DFT code, with steps from PET-MAD (94 atoms): 326 s on 8 vCPUs (AMD EPYC 9755).", "tighter r²SCAN relaxations of the phases in our DFT code (94 atoms): 268 s on 8 vCPUs (AMD EPYC 9755).", "r²SCAN single points in our DFT code, with a search for lower electronic states (94 atoms): 509 s on 8 vCPUs (AMD EPYC 9755).", "the phases, bands and saddle relaxed again in PBEsol, in our DFT code, with steps from PET-MAD (94 atoms): 201 s on 8 vCPUs (AMD EPYC 9755).", "tighter PBEsol relaxations of the phases in our DFT code (94 atoms): 251 s on 8 vCPUs (AMD EPYC 9755).", "PBEsol single points in our DFT code, with a search for lower electronic states (94 atoms): 90 s on 8 vCPUs (AMD EPYC 9755).", "the phases, bands and saddle relaxed again in LDA, in our DFT code, with steps from PET-MAD (94 atoms): 279 s on 8 vCPUs (AMD EPYC 9755).", "tighter LDA relaxations of the phases in our DFT code (94 atoms): 225 s on 8 vCPUs (AMD EPYC 9755).", "LDA single points in our DFT code, with a search for lower electronic states (94 atoms): 94 s on 8 vCPUs (AMD EPYC 9755).", "HSE06 single points in our DFT code, with a search for lower electronic states (94 atoms): 55 s on one H100."]}